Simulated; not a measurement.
{"formula": "LaSiP3", "space_group": "P2_1/c", "property": "point defect", "of": {"defect": "Se on P's site", "site": ["P", "4e", 0.3213, 0.7099, 0.7429]}, "method": {"name": "r²SCAN supercell at one k-point, searched from several starting structures in PBEsol, corrected for its size, and set against HSE06's band edges", "program": "VASP 6.6.1, with our DFT code for the band edges and the permittivity, and pydefect 0.10.1 for the correction"}, "notes": ["Charges from +1 to −1 were calculated, in a supercell of 80 atoms whose images lie 11.4 Å apart. There, at one mean-value k-point, away from Γ, VASP relaxed twelve defect structures with PBEsol, and then, with r²SCAN, the best at each charge that the defect held. A relaxation stops, often at its first step in the second functional, once it is predicted to gain under 4 meV more in the first or 8 meV in the second, and that gain is counted. One that runs out of steps may have up to 50 meV left. The size correction (after Kumagai and Oba) uses a static permittivity of 17.0 to 19.3 by axis. Of three sites it is on the one that is lowest at a charge of +1, by 0.86 and 1.30 eV in PBEsol. Its other charges were started only there, and on another site its levels may differ.", "Only the nearest neighbours are listed, so longer bonds may be left out."], "values": {"host_band_gap_eV": 1.27, "stable_charges": [1, 0], "further_charges_may_be_stable": true, "transition_levels": [{"charges": "+1/0", "above_valence_band_eV": 1.25, "below_conduction_band_eV": 0.02, "kind": "shallow donor"}], "formation_energy_with_fermi_level_at_valence_band_top_eV": {"+1": -0.21, "0": 1.04, "-1": 2.79}, "formation_energy_with_fermi_level_in_mid_gap_eV": 0.43, "growth_for_these_energies": {"favours_the_defect": "most", "chemical_potentials_from_elements_at_0_K_eV": {"Se": -1.57, "P": -0.2}, "in_equilibrium_with": ["solid SiP from the Materials Project", "solid LaPSe (structure by analogy)"]}}, "structure": {"cell": {"a": 4.359, "b": 12.88, "c": 7.904, "beta": 93.62}, "sites": [["La", "4e", 0.1724, 0.1876, 0.0402], ["Si", "4e", 0.4724, 0.5542, 0.82], ["P", "4e", 0.1601, 0.058, 0.4555], ["P", "4e", 0.3213, 0.7099, 0.7429], ["P", "4e", 0.3321, 0.526, 0.3986]], "relaxed_in": "r²SCAN", "starting_structure": "a calculated one from the Open Quantum Materials Database"}, "ground_state": {"method": "r²SCAN", "program": "our DFT code", "energy_above_hull_meV_per_atom": 5, "magnetic_order": "none"}, "notes_on_the_results": {"notes": ["Aligned by the mean electrostatic potential, HSE06's valence-band top lies 0.26 eV below r²SCAN's, and its conduction-band bottom 0.04 eV above r²SCAN's, whose gap is 0.97 eV with the supercell's settings. Unless it is said below, a deep level stays put while those edges move, so its depth changes by that edge's shift.", "The level (+1/0) is shallow: no deeper state of its electron was found by a search that began in PBEsol, and a hydrogen-like model with a calculated band mass of 0.5 free-electron masses binds it by roughly 0.021 eV. No negative state was found to be stable in the gap (though the crossing (+1/−1) lies only 0.23 eV inside the conduction band).", "At a charge of +1, it has 1 Si at 2.30 Å, where P had 1 Si at 2.19 Å.", "At a charge of −1 it or the atoms near it can rearrange, but the best such structure that was found misses being stable by 0.48 eV where it comes nearest: it has 1 Si at 2.52 Å and 2 La at 2.97 to 3.06 Å, where P had 1 Si at 2.19 Å and 2 La at 3.02 Å, and lies 0.4 Å off the site.", "Much of the conduction-band bottom lies on La, whose 4f levels r²SCAN misplaces, so the defect's levels are less sure than usual. At a charge of −1 the extra electrons spread widely from each of the search's usual starting structures that settled in PBEsol, whose conduction band lies too low. So three distorted starting structures were relaxed again at a k-point where that band lies 0.25 eV higher. The lowest structure that kept those electrons localised gave no such state back at the usual k-point, with its atoms held. A DX centre isn't ruled out.", "With the Fermi level less than 0.21 eV above the valence-band top its energy is below zero, so it would form until it had pushed the Fermi level back.", "The remaining notes are on the crystal's structure and ground state.", "The crystal lies 5 meV per atom above another structure of this formula, one from the Materials Project in space group Pna2_1.", "At its size, the gap in r²SCAN is typically 20 to 40% too narrow, by our tests, and can be under half the real one."], "on_the_method": {"known_error": "Twenty donors' levels were 0.15 eV from measured ones on average, but the seven deeper than 0.1 eV were 0.4 off and the worst 1.4; formation energies were 0.5 eV off for Schottky and Frenkel pairs, nearly all in halides, and a like calculation of neutral oxygen vacancies was 0.8 eV off."}}, "run_times": {"this_property": ["Our DFT code, r²SCAN single point (20 atoms, 24 k-points): 12 s on 4 vCPUs (AMD EPYC).", "Our DFT code, HSE06 single point with band energies (20 atoms, 54 k-points, bands at 5 k-points): 4.9 min on 32 vCPUs (AMD EPYC).", "Our DFT code, r²SCAN single point with band energies (20 atoms, 48 k-points, bands at 4 k-points): 16 s on 4 vCPUs (AMD EPYC).", "Our DFT code, r²SCAN DFPT Γ-point phonons, permittivity and Born charges with their ground state (20 atoms, 56 k-points, further k-points of its own for the field's response): 2.0 min on 16 vCPUs (AMD EPYC).", "pydefect, finite-size charge corrections, 15 runs: 2 to 4 s each on 4 vCPUs (AMD EPYC), summing to 42 s.", "Its runs, timed or not, include those on the perfect crystal, and any on an element, but not those behind its hull of competing phases."]}}